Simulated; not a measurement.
{"formula": "TlRe3Se4Cl2", "space_group": "P-1", "property": "point defect", "of": {"defect": "Cl vacancy", "site": ["Cl", "2i", 0.0848, 0.9218, 0.2414]}, "method": {"name": "HSE06 supercell at one k-point, with the atoms held where r²SCAN+rVV10 left them after a search in PBEsol, and corrected for its size", "program": "VASP 6.6.1, with our DFT code for the band gap and the permittivities, and pydefect 0.10.1 for the correction", "known_error": "Seven anion vacancies' levels were 0.5 eV from measured ones on average."}, "notes": ["The remaining notes are on the crystal's structure and ground state.", "The gap in r²SCAN+rVV10 is typically 20 to 30% too narrow, by our tests."], "caution": "Some of these results are doubtful; see the notes after them.", "structure": {"cell": {"a": 6.592, "b": 8.764, "c": 8.842, "alpha": 84.94, "beta": 82.5, "gamma": 68.87}, "sites": [["Tl", "2i", 0.2012, 0.1311, 0.4672], ["Re", "2i", 0.2757, 0.4204, 0.0244], ["Re", "2i", 0.3221, 0.6839, 0.1047], ["Re", "2i", 0.4068, 0.6032, 0.8158], ["Se", "2i", 0.0209, 0.7152, 0.942], ["Se", "2i", 0.2002, 0.4967, 0.3006], ["Se", "2i", 0.3628, 0.3423, 0.7505], ["Se", "2i", 0.4557, 0.8555, 0.8978], ["Cl", "2i", 0.0848, 0.9218, 0.2414], ["Cl", "2i", 0.2872, 0.7412, 0.5758]], "relaxed_in": "r²SCAN+rVV10", "starting_structure": "a calculated one from the Materials Project"}, "values": {"host_band_gap_eV": 2.19, "stable_charges": [1, 0], "transition_levels": [{"charges": "+1/0", "above_valence_band_eV": 1.24, "below_conduction_band_eV": 0.95}]}, "ground_state": {"method": "r²SCAN+rVV10", "program": "our DFT code", "energy_above_hull_meV_per_atom": 0, "magnetic_order": "none"}, "notes_on_the_results": {"notes": ["Charges from +3 to −1 were calculated, in a supercell of 60 atoms whose images lie 11.7 Å apart. There, at one mean-value k-point, away from Γ, VASP relaxed nine defect structures with PBEsol, and then, with r²SCAN+rVV10, the best at each charge that the defect held. A relaxation stops, often at its first step in the second functional, once it is predicted to gain under 4 meV more in the first or 8 meV in the second, and that gain is counted. One that runs out of steps may have up to 50 meV left. The size correction (after Kumagai and Oba) uses a static permittivity of 10.9 to 14.0 by axis. Of two sites it is on the one that is lowest at a charge of +1, by 0.08 eV in PBEsol. Its other charges were started only there, and on another site its levels may differ.", "VASP then ran HSE06 on three of the defect's structures and on the perfect cell, with the atoms held. Those are the states that were stable in r²SCAN or might become so, and the hybrid hasn't tested any other charge. The valence-band top is the perfect cell's highest level, moved by r²SCAN's step from its k-point to the true top, and the gap of 2.2 eV is HSE06's by our DFT code. These values leave out spin–orbit coupling, which narrows the ground state's gap by 0.09 eV.", "As the Fermi level rises through the gap, the defect's charge goes from +1 to 0. (+1/0) lies 1.24 eV above the valence-band top and 0.95 eV below the conduction-band bottom. No negative state was found to be stable in the gap (though the crossing (0/−1) lies only 0.29 eV inside the conduction band).", "Counting from the valence-band top, the study from r²SCAN+rVV10's energies, in the same gap, has (+1/0) at 1.19 eV.", "At a charge of +1, its nearest Re (at first 2.42 Å away) moves about 0.05 Å outwards. At a charge of 0, with one unpaired electron and 80% of the atoms' spin on one Re, its nearest Re (at first 2.42 Å away) moves about 0.05 Å outwards."]}, "run_times": {"this_property": ["Our DFT code, r²SCAN single point (20 atoms, 24 k-points): 24 s on 4 vCPUs (AMD EPYC).", "Our DFT code, r²SCAN single point (20 atoms, 90 k-points): 25 s on 16 vCPUs (AMD EPYC).", "Our DFT code, r²SCAN single point with band energies, 3 runs (20 atoms, 24 k-points): from 10 s (bands at 15 k-points) to 29 s (bands at 118 k-points) on 16 vCPUs, summing to 65 s.", "Our DFT code, r²SCAN single point with band energies (20 atoms, 48 k-points, bands at 4 k-points): 46 s on 4 vCPUs (Intel Xeon 6975P-C).", "Our DFT code, HSE06 single point with band energies (20 atoms, 24 k-points, bands at 5 k-points): 5.7 min on 32 vCPUs (AMD EPYC).", "Our DFT code, r²SCAN DFPT Γ-point phonons, permittivity and Born charges with their ground state (20 atoms, 36 k-points, further k-points of its own for the field's response): 8 s on one H100 GPU.", "pydefect, finite-size charge corrections, 10 runs: 2 to 3 s each on 4 vCPUs (AMD EPYC), summing to 23 s.", "Its runs, timed or not, include those on the perfect crystal, and the semilocal search for the defect's structures."]}}